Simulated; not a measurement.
{"formula": "Ba2SrPt2", "space_group": "C2/m", "property": "optical response and colour of a metal", "method": {"name": "r²SCAN", "program": "dft", "known_error": "In our tests on 21 metals, its reflectance near 633 nm missed the measured one by 4 percentage points in the median, but by 19 to 28 in copper, TiN and AuAl₂, and in an earlier test by 38 in VN."}, "notes": ["The spectrum is that of independent particles, without local fields or spin–orbit coupling. The free electrons' damping isn't calculated, but taken as 0.1 eV. The transitions between bands are smeared by 0.1 eV, and their lifetimes, which would smooth peaks and dips, are left out.", "A reflectance is a flat surface's at normal incidence, and the colour is that of its mirror reflection in daylight. They and ε are means over polarisations. The film is free-standing and has that mean ε, and the sunlight is AM1.5G. The sphere is far smaller than the wavelength, and a value for a range is a mean over photon energy. The dip is the lowest clear local minimum from 390 to 750 nm, and its place is only rough.", "The lowest plasmon is taken as the first energy at which ε₁ rises through zero with an ε₂ under 2, or under 5 if that zero is sharp. The strongest peak of energy loss can lie far higher."], "values": {"unscreened_plasma_energy_of_free_electrons_eV": 2.55, "least_unscreened_plasma_energy_over_polarisations_eV": 2.2, "polarisation_of_plasmon_and_onset": "in the direction in which the crystal conducts best", "lowest_plasmon_eV": 6.69, "interband_onset_eV": null, "reflectance_percent": {"450 nm": 36, "550 nm": 36, "633 nm": 34, "650 nm": 34}, "permittivity_at_633_nm": {"ε1": 3.7, "ε2": 8.4}, "dip_in_reflectance": {"wavelength_nm": 630, "reflectance_percent": 34}, "interband_ε2": {"0.5 eV": 30, "0.75 eV": 28, "1 eV": 18, "1.25 eV": 12, "1.5 eV": 9.3, "2 eV": 8.4, "3 eV": 9.0, "5 eV": 4.6}, "colour_CIELAB": {"L*": 66, "a*": -1, "b*": -1, "C*": 1}, "sunlight_absorbed_by_an_opaque_piece_percent": 57, "daylight_through_a_10_nm_film_percent": 43, "width_of_hyperbolic_range_eV": 0.0, "absorption_of_a_small_sphere_in_water_um2_per_um3": {"400 to 700 nm": 18, "700 to 1350 nm": 11}, "mean_interband_ε2_from_800_to_2500_nm": 19}, "structure": {"cell": {"a": 12.016, "b": 4.228, "c": 7.458, "beta": 114.11}, "sites": [["Ba", "4i", 0.1774, 0, 0.6581], ["Sr", "2a", 0, 0, 0], ["Pt", "4i", 0.4605, 0, 0.661]], "relaxed_in": "r²SCAN", "starting_structure": "a calculated one from the Alexandria database"}, "ground_state": {"method": "r²SCAN", "program": "dft", "energy_above_hull_meV_per_atom": 59, "magnetic_order": "none"}, "notes_on_the_results": {"notes": ["The free electrons' plasma energy is 2.55 eV (3.1 at 22° from c, 2.3 along b and 2.2 at 46° from a). The plasmon is given for light polarised in the direction in which the crystal conducts best. That polarisation's ε₁ first rises through zero at 1.48 eV, but with an ε₂ of 11 that is too damped to count as a plasmon. The lowest zero that is sharp, or has little loss, is the plasmon at 6.69 eV.", "For light polarised in the direction in which the crystal conducts best, the ε₂ of the transitions between bands is already over 1 at 0.3 eV, the lowest energy that is looked at, so no onset is given. A clear window, in which it stays under 1 just above the plasmon, is looked for only where the plasmon lies under 5 eV.", "At 633 nm, by axis, ε is 0.60 + 8.5i nearly perpendicular to the ab plane, 4.5 + 6.3i along b and 6.1 + 10i at 6° from a. Depending on the polarisation, the reflectance runs from 28 to 38%, a contrast of 10 points.", "The absorption of a small sphere of it in water has no strong, clear peak between 0.5 and 5 eV, but rises to 96 μm² per μm³ by 5 eV. The sphere's plasmon needs ε₁ near −3.5 and a small ε₂.", "From 6.68 eV to 8 eV, the highest that is looked at, ε₁ is negative for one polarisation and positive for another, and that is the widest of several such stretches. But to count as hyperbolic it has to be larger in size than ε₂ in both, and no such range is 0.05 eV wide. Within that stretch it comes nearest at 7.72 eV, where ε is −0.45 + 2.1i along b and 0.62 + 1.9i at 4° from c."]}, "run_times": {"this_property": ["r²SCAN single point with independent-particle optics (5 atoms, 400 k-points, 200-point k-mesh for the optics, 106 bands, k·p interpolation between the k-points): 68 s on 4 vCPUs (AMD EPYC)."]}}